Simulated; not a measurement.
{"formula": "K2C3O3N3H", "space_group": "Cmcm", "property": "Bader charges", "method": {"name": "r²SCAN, with Bader's analysis of the density", "program": "our DFT code", "known_error": "In our tests on over 100 crystals, our DFT code's and VASP's mean charges of an element differed by 0.01 e in the median, and by about 0.3 e at most, in perchlorates, where our DFT code's match a calculation with all the electrons."}, "notes": ["Sites are numbered by element in the order of the structure's list, and are given only where an element's atoms differ by 0.05 e or more.", "A Bader charge is not an oxidation state: in a salt it's usually smaller, and in an alloy it also counts how the atoms share the space.", "Our own script averages the atoms' charges, and gives any maximum of the density on a bond between two like atoms of a non-metal or metalloid to those atoms.", "The remaining notes are on the crystal's structure and ground state.", "The gap in r²SCAN is typically 20 to 30% too narrow, by our tests."], "values": {"mean_charges_e": {"K": 0.88, "C": 1.89, "O": -1.32, "N": -1.33, "H": 0.52}, "charges_of_unlike_sites_e": {"C1": 1.81, "C2": 1.93}, "mean_basin_volumes_Å3": {"K": 19.4, "C": 4.3, "O": 16.4, "N": 15.0, "H": 2.1}}, "structure": {"cell": {"a": 13.087, "b": 6.631, "c": 6.84}, "sites": [["K", "8e", 0.177, 0, 0], ["C", "4c", 0, 0.2455, 0.25], ["C", "8g", 0.0926, 0.5415, 0.25], ["O", "4c", 0, 0.0535, 0.25], ["O", "8g", 0.1726, 0.6467, 0.25], ["N", "4c", 0, 0.6402, 0.25], ["N", "8g", 0.0926, 0.3396, 0.25], ["H", "4c", 0, 0.794, 0.25]], "relaxed_in": "r²SCAN", "starting_structure": "a measured one from the Crystallography Open Database"}, "ground_state": {"method": "r²SCAN", "program": "our DFT code", "energy_above_hull_meV_per_atom": 0, "magnetic_order": "none"}, "run_times": {"this_property": ["Our DFT code, r²SCAN single point with Bader charges (24 atoms, 144 k-points): 10 s on 16 vCPUs (AMD EPYC)."]}}